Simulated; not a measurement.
{"material": "amorphous SiO₂/largely crystalline HfO₂ with an oxide layer of 50% La and 50% Na", "family": "dipole layers between amorphous silica and largely crystalline hafnia", "design": {"dopant": "Na", "codopant": "La", "share": 50}, "added_cations_1e14_per_cm2": {"La": 3.63, "Na": 3.63}, "method": "Learned potentials made this structure. NEP89 quenched the two films, and PET-MAD relaxed them, and then, with every mass set to 25 u, melted the middle of the stack at 5000 K, held it at 3200 K for 4.5 ps, cooled it to 1400 K in 9 ps and then to 100 K, and relaxed it. r²SCAN at 500 eV (PAW, Γ point, dipole correction) then relaxed it for up to 12 steps, towards 0.12 eV/Å. Atoms tagged 0 stayed where the potentials put them, and those tagged 2 moved as one body. The undoped stacks' and crystalline oxides' values were calculated beforehand in the DFT code, with the same PAW files. A threshold shift is the vacuum step of a blank, which is the same stack with a layer of HfO₂, less this stack's.", "check_against_measurements": "This method missed its check: for six elements, differences between mean shifts were 0.32 V off, where 0.25 was allowed and predicting no change gives 0.44. That supports a large change's direction, and not its size. The other quantities are unchecked. No measured shift was compared for Na.", "limits": "There is no silicon channel, gate metal or fixed charge, and the layer was put at the interface by hand. The potentials have no explicit long-range electrostatics. PET-MAD's energies favour large dipoles more than r²SCAN's do, so it probably exaggerates differences between layers. The slab's free faces can set its gap. The melt's height is fixed by an assumed volume for each oxide, which the added thickness mostly repeats.", "note": "This is one small glass. Its step scatters from glass to glass by 0.6 to 1.2 V, depending on the layer, so only the mean of many is a prediction. A state's shares are as the DFT code divides it among the atoms, and another division would give other shares.", "zero_of_the_shifts": "The blank only adds HfO₂ to HfO₂, which should shift nothing, yet its vacuum step lies 0.26 ± 0.05 V from that of the stack with no layer, for an unknown cause. So the zero of these shifts is unsure by about that much, and those from the blank were mostly more negative than the measured ones.", "threshold_shift_of_all_cells_V": {"mean": -1.167, "standard_error": 0.083, "cells": 125, "mean_from_the_stack_with_no_layer": -0.897}, "r2SCAN": {"vacuum_step_hafnia_less_silica_eV": -0.512, "slab_gap_eV": 4.144, "highest_filled_state_shares": {"Si": 0.0, "O": 0.94, "Hf": 0.04, "La": 0.02, "Na": 0.0}, "lowest_empty_state_shares": {"Si": 0.19, "O": 0.62, "Hf": 0.05, "La": 0.09, "Na": 0.05}, "threshold_shift_V": -1.093, "largest_force_left_eV_per_angstrom": 0.113, "dopants": {"La": {"effective_coordination_number": 5.64, "oxygen_bond_angstrom": 2.424, "share_of_its_oxygens_on_Si": 0.47, "share_of_its_oxygens_on_Hf": 0.68}, "Na": {"effective_coordination_number": 4.24, "oxygen_bond_angstrom": 2.349, "share_of_its_oxygens_on_Si": 0.58, "share_of_its_oxygens_on_Hf": 0.58}}, "Si_O_Si_bridges": 41, "oxygens_on_one_Si": 14, "O_O_bonds": 0}, "structure_from_the_learned_potentials": {"cell_angstrom": [10.5, 10.5, 29.0], "elements": "Si Si O O Si O O Si O Si Si Si O O O O Si Si O O O O Si O O O O O Si O Si O O O O O Si O Si O Si O O O O O O O O O Si O Si Si Si Si O Si O O O O O Si Si O O O O O O Si O Hf O Hf O O O O O O O O O Hf O Hf Hf O O O O O O Hf Hf O Hf Hf O O O O O O Hf Hf O Hf Hf Hf O O Hf O Hf O O Hf O Hf O O Hf Hf O Hf O O O O O O Hf O O O O Hf O Hf O O La La Na Na O Na O O La O O Na O O O La", "tags": "0110000100011010001011010101101001010110101110000001011100011110110101012221211111212112122112121111211222211121222122222222121122211122112211111111111111111111", "positions_angstrom": [[4.136, 7.156, 6.389], [8.012, 0.552, 10.174], [3.395, 5.239, 10.873], [8.192, 3.64, 8.708], [0.783, 10.255, 6.041], [3.46, 0.611, 9.073], [5.888, 6.121, 8.608], [2.631, 7.232, 10.844], [10.328, 5.417, 7.986], [1.398, 2.364, 6.535], [1.23, 7.497, 5.96], [7.959, 5.979, 11.862], [8.354, 9.564, 10.814], [1.045, 3.868, 6.111], [2.359, 3.104, 9.659], [9.166, 0.664, 8.906], [3.33, 0.616, 7.466], [4.938, 7.411, 9.005], [7.197, 7.01, 10.765], [4.761, 0.127, 6.927], [6.665, 1.1, 17.179], [5.988, 5.618, 18.094], [5.347, 4.935, 7.586], [3.868, 0.433, 11.471], [4.253, 4.158, 8.495], [9.198, 7.126, 11.925], [7.31, 9.97, 7.142], [2.454, 7.241, 12.506], [8.551, 7.958, 10.609], [4.71, 5.647, 6.27], [8.862, 3.376, 10.148], [0.608, 2.029, 7.916], [0.932, 1.259, 5.406], [1.286, 0.859, 10.366], [3.703, 7.352, 7.948], [1.326, 6.648, 9.993], [5.804, 9.42, 7.211], [6.021, 1.48, 12.57], [6.734, 7.046, 17.734], [8.168, 1.87, 6.761], [1.052, 2.238, 9.502], [9.794, 10.191, 6.638], [8.374, 1.984, 10.945], [6.379, 0.72, 10.082], [2.257, 8.951, 10.607], [0.265, 6.257, 5.517], [1.03, 7.616, 7.59], [5.348, 8.243, 6.142], [2.071, 10.156, 7.06], [5.714, 8.797, 8.714], [7.937, 3.423, 7.134], [10.434, 3.2, 10.146], [8.584, 0.428, 7.385], [2.696, 10.489, 10.383], [3.69, 3.93, 10.005], [2.855, 6.712, 14.059], [6.418, 3.913, 6.957], [10.377, 4.962, 6.424], [2.784, 7.264, 5.532], [4.246, 7.49, 10.458], [4.44, 6.46, 14.197], [8.492, 4.573, 11.18], [1.374, 1.898, 14.39], [0.256, 6.779, 8.755], [5.241, 1.373, 11.189], [7.056, 5.472, 13.052], [2.973, 2.084, 6.836], [9.438, 7.592, 9.308], [0.846, 8.879, 5.19], [4.76, 2.872, 10.717], [8.918, 4.305, 6.179], [0.156, 0.998, 15.082], [3.644, 0.298, 23.746], [10.264, 7.295, 22.282], [6.13, 2.046, 21.982], [3.339, 2.52, 19.711], [6.128, 5.545, 21.989], [0.531, 6.609, 17.324], [5.098, 0.361, 20.24], [0.087, 1.294, 16.678], [8.156, 4.342, 15.345], [10.486, 10.224, 20.005], [0.879, 9.044, 21.99], [0.481, 9.933, 14.783], [0.877, 5.546, 21.996], [0.352, 8.442, 16.297], [7.894, 2.72, 19.03], [2.351, 2.046, 23.374], [0.543, 5.696, 19.175], [8.893, 3.794, 23.751], [8.854, 2.051, 21.787], [7.511, 6.747, 16.368], [1.779, 9.077, 17.653], [3.606, 2.053, 21.79], [2.281, 0.843, 19.629], [10.264, 3.795, 22.279], [6.434, 1.455, 19.104], [3.596, 3.218, 16.016], [9.414, 5.732, 16.195], [9.048, 8.945, 19.429], [6.129, 9.044, 21.987], [7.446, 7.52, 19.143], [10.255, 4.081, 20.17], [3.605, 9.043, 21.794], [3.642, 3.795, 23.749], [8.851, 5.544, 21.794], [2.35, 5.544, 23.379], [1.979, 9.372, 19.678], [7.395, 10.174, 19.439], [5.676, 8.967, 19.578], [2.35, 9.044, 23.377], [1.834, 3.634, 15.27], [8.893, 0.298, 23.741], [8.891, 7.295, 23.752], [7.599, 9.044, 23.375], [9.418, 8.985, 17.523], [10.267, 0.296, 22.274], [6.452, 3.794, 23.8], [3.601, 5.544, 21.792], [7.601, 2.046, 23.371], [3.641, 7.294, 23.747], [5.017, 0.296, 22.276], [6.454, 0.297, 23.8], [1.201, 3.794, 23.806], [3.807, 5.826, 19.234], [7.599, 5.544, 23.377], [4.581, 2.032, 18.235], [4.89, 1.611, 16.267], [1.204, 0.296, 23.8], [1.201, 7.297, 23.81], [6.451, 7.296, 23.803], [9.216, 1.551, 14.503], [2.202, 6.98, 19.668], [3.838, 9.208, 18.831], [5.013, 3.795, 22.275], [8.853, 9.041, 21.792], [4.951, 3.814, 20.15], [10.102, 7.276, 20.108], [0.879, 2.047, 21.987], [5.014, 7.293, 22.276], [9.976, 7.212, 14.998], [3.634, 8.53, 16.893], [5.029, 7.185, 20.213], [2.398, 4.247, 19.149], [7.63, 2.836, 13.367], [5.776, 5.118, 15.536], [0.23, 8.202, 13.139], [5.099, 6.126, 12.062], [0.201, 4.077, 16.204], [0.046, 1.908, 19.421], [5.733, 8.338, 17.534], [2.076, 5.299, 14.257], [7.69, 4.855, 19.852], [9.102, 5.224, 18.145], [2.43, 7.908, 15.133], [2.796, 10.348, 13.953], [4.098, 10.321, 15.884], [3.692, 6.557, 17.375], [6.078, 2.766, 15.122], [8.669, 2.537, 16.755]]}, "structure_after_r2SCAN": {"cell_angstrom": [10.5, 10.5, 29.0], "elements": "Si Si O O Si O O Si O Si Si Si O O O O Si Si O O O O Si O O O O O Si O Si O O O O O Si O Si O Si O O O O O O O O O Si O Si Si Si Si O Si O O O O O Si Si O O O O O O Si O Hf O Hf O O O O O O O O O Hf O Hf Hf O O O O O O Hf Hf O Hf Hf O O O O O O Hf Hf O Hf Hf Hf O O Hf O Hf O O Hf O Hf O O Hf Hf O Hf O O O O O O Hf O O O O Hf O Hf O O La La Na Na O Na O O La O O Na O O O La", "tags": "0110000100011010001011010101101001010110101110000001011100011110110101012221211111212112122112121111211222211121222122222222121122211122112211111111111111111111", "positions_angstrom": [[4.136, 7.156, 6.389], [8.015, 0.574, 10.169], [3.42, 5.218, 10.862], [8.192, 3.64, 8.708], [0.783, 10.255, 6.041], [3.46, 0.611, 9.073], [5.888, 6.121, 8.608], [2.628, 7.264, 10.842], [10.328, 5.417, 7.986], [1.398, 2.364, 6.535], [1.23, 7.497, 5.96], [8.007, 6.032, 11.814], [8.369, 9.589, 10.803], [1.045, 3.868, 6.111], [2.376, 3.087, 9.647], [9.166, 0.664, 8.906], [3.33, 0.616, 7.466], [4.938, 7.411, 9.005], [7.217, 7.045, 10.724], [4.761, 0.127, 6.927], [6.983, 1.508, 16.858], [6.401, 6.101, 18.013], [5.347, 4.935, 7.586], [3.887, 0.433, 11.45], [4.253, 4.158, 8.495], [9.245, 7.161, 11.862], [7.31, 9.97, 7.142], [2.473, 7.266, 12.477], [8.568, 7.995, 10.571], [4.71, 5.647, 6.27], [8.876, 3.388, 10.136], [0.608, 2.029, 7.916], [0.932, 1.259, 5.406], [1.279, 0.859, 10.353], [3.703, 7.352, 7.948], [1.327, 6.663, 9.989], [5.804, 9.42, 7.211], [6.059, 1.455, 12.549], [7.131, 7.513, 17.565], [8.168, 1.87, 6.761], [1.058, 2.245, 9.506], [9.794, 10.191, 6.638], [8.365, 2.013, 10.921], [6.386, 0.718, 10.053], [2.252, 8.969, 10.592], [0.265, 6.257, 5.517], [1.03, 7.616, 7.59], [5.348, 8.243, 6.142], [2.071, 10.156, 7.06], [5.714, 8.797, 8.714], [7.937, 3.423, 7.134], [10.444, 3.217, 10.135], [8.584, 0.428, 7.385], [2.692, 10.505, 10.381], [3.704, 3.911, 10.007], [2.992, 6.855, 14.04], [6.418, 3.913, 6.957], [10.377, 4.962, 6.424], [2.784, 7.264, 5.532], [4.241, 7.496, 10.446], [4.591, 6.666, 14.061], [8.502, 4.608, 11.139], [1.47, 2.252, 13.59], [0.256, 6.779, 8.755], [5.266, 1.368, 11.179], [7.122, 5.552, 13.023], [2.973, 2.084, 6.836], [9.442, 7.621, 9.262], [0.846, 8.879, 5.19], [4.792, 2.859, 10.695], [8.918, 4.305, 6.179], [0.442, 1.261, 14.408], [4.063, 0.861, 23.486], [10.682, 7.859, 22.023], [6.549, 2.609, 21.722], [3.749, 2.988, 19.452], [6.546, 6.108, 21.73], [0.934, 7.0, 17.045], [5.488, 0.934, 19.963], [0.747, 1.786, 15.936], [8.376, 4.55, 15.35], [10.853, 10.806, 19.728], [1.297, 9.607, 21.73], [0.779, 10.18, 14.314], [1.295, 6.11, 21.736], [0.711, 8.772, 15.995], [8.351, 3.157, 18.665], [2.77, 2.61, 23.114], [0.983, 6.249, 18.94], [9.311, 4.358, 23.491], [9.272, 2.614, 21.527], [7.812, 7.132, 16.16], [2.102, 9.485, 17.406], [4.025, 2.616, 21.53], [2.671, 1.343, 19.348], [10.682, 4.359, 22.02], [6.832, 1.955, 18.769], [3.478, 3.078, 15.895], [9.695, 6.046, 16.07], [9.447, 9.487, 19.14], [6.547, 9.608, 21.727], [7.841, 8.081, 18.936], [10.649, 4.641, 19.921], [4.023, 9.607, 21.534], [4.06, 4.358, 23.489], [9.269, 6.108, 21.534], [2.768, 6.108, 23.119], [2.324, 9.849, 19.399], [7.786, 10.702, 19.149], [6.046, 9.504, 19.32], [2.768, 9.607, 23.118], [1.843, 3.623, 15.086], [9.311, 0.862, 23.481], [9.31, 7.859, 23.493], [8.017, 9.607, 23.115], [9.83, 9.514, 17.228], [10.685, 0.859, 22.014], [6.87, 4.358, 23.54], [4.02, 6.108, 21.533], [8.019, 2.61, 23.111], [4.06, 7.858, 23.488], [5.435, 0.86, 22.016], [6.872, 0.861, 23.54], [1.62, 4.357, 23.546], [4.28, 6.258, 19.058], [8.017, 6.108, 23.118], [5.004, 2.588, 17.955], [5.084, 1.886, 16.043], [1.622, 0.86, 23.541], [1.62, 7.861, 23.55], [6.869, 7.859, 23.543], [9.374, 1.694, 14.147], [2.664, 7.476, 19.382], [4.2, 9.724, 18.571], [5.432, 4.358, 22.015], [9.271, 9.605, 21.532], [5.36, 4.352, 19.897], [10.635, 7.927, 19.844], [1.297, 2.611, 21.727], [5.432, 7.857, 22.017], [10.233, 7.497, 14.812], [3.966, 8.867, 16.716], [5.415, 7.736, 19.971], [2.807, 4.73, 18.964], [7.603, 2.982, 13.292], [6.019, 5.523, 15.481], [0.364, 8.388, 12.878], [5.125, 6.096, 12.003], [0.386, 4.363, 16.221], [0.465, 2.522, 19.328], [6.09, 8.768, 17.322], [2.252, 5.461, 14.379], [8.117, 5.258, 19.646], [9.441, 6.001, 18.053], [2.668, 8.18, 14.994], [3.159, 10.462, 13.717], [4.43, 10.548, 15.626], [4.159, 6.881, 17.121], [5.992, 3.215, 14.856], [9.158, 2.673, 16.48]]}, "run_times": ["melt and quench of 2 cells with the learned potential PET-MAD, 64 runs (160 atoms): 2,275 to 6,032 s each on 4 vCPUs (AMD EPYC, Intel Xeon).", "r²SCAN relaxation, 125 runs (160 atoms): 146 to 963 s each on 16 vCPUs (AMD EPYC, Intel Xeon).", "HSE06 single point, 4 runs (160 atoms): 442 to 851 s each on 16 vCPUs (AMD EPYC, Intel Xeon)."]}